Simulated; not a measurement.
{"formula": "Tl3TaSe4", "space_group": "I-43m", "property": "phonon spectrum", "method": {"name": "harmonic phonons by finite displacements in r²SCAN+rVV10", "program": "The DFT code for the forces and phonopy 4.13 for the interpolation, with our own scripts for the force constants and sums", "known_error": "In our tests of r²SCAN on insulators without moments, the highest optical frequency at Γ, without any longitudinal shift, was typically 1.3% from the measured one (91 crystals) and the entropy at 298 K 1.2% (62), with nine in ten within about 6 and 4%, but one soft polar mode was 30% too low."}, "notes": ["The force constants are from frozen waves at 3 distinct wavevectors, on a superlattice that is at least 13 Å across.", "The LO–TO splitting is from Born charges and ε∞ found by perturbation theory with r²SCAN.", "The optical frequencies at Γ are without the shift of the longitudinal modes.", "The sums over the modes are given whether or not the crystal survives to each temperature, and leave out anharmonicity and thermal expansion.", "An instability between the calculated wavevectors could be missed, as could a weak one to a uniform strain.", "The Debye temperature is that of a Debye spectrum with the same mean frequency, and can lie far from the usual one, which rests on the sound waves.", "The dispersion's lines are in the reciprocal axes of the conventional cell, and run from Γ up to the wave that doubles the primitive cell. A point with * is interpolated, which is least sure for the lowest branches, and can make a real mode imaginary. At ζ = 0 the longitudinal modes have their shift for that direction.", "The vibrations are calculated without spin–orbit coupling, which can shift them with such heavy atoms.", "The remaining notes are on the crystal's structure and ground state.", "The gap in r²SCAN+rVV10 is typically 20 to 30% too narrow, by our tests.", "With spin–orbit coupling a gap in r²SCAN+rVV10 is usually too narrow, so it needn't be nearer the real one than the gap without."], "caution": "Some of these results are doubtful; see the notes after them.", "values": {"has_imaginary_modes": null, "highest_frequency_cm-1": 284, "optical_frequencies_at_gamma_cm-1": [29, 29, 29, 31, 31, 31, 60, 60, 60, 86, 86, 86, 98, 98, 105, 105, 105, 252, 275, 275, 275], "highest_longitudinal_frequency_at_gamma_cm-1": 284, "frequencies_at_zone_boundary_cm-1": {"H": [5, 5, 5, 28, 28, 28, 48, 48, 48, 68, 68, 68, 86, 86, 86, 104, 104, 104, 111, 111, 252, 276, 276, 276], "N": [13, 19, 21, 26, 32, 36, 40, 42, 56, 60, 68, 68, 88, 88, 88, 98, 99, 103, 106, 107, 252, 274, 276, 280]}, "dispersion_cm-1": {"(ζ, 0, 0)": {"ζ = 0": [0, 0, 0, 29, 29, 29, 31, 31, 31, 60, 60, 84, 86, 86, 86, 98, 98, 105, 105, 111, 252, 275, 275, 284], "ζ = 1/4*": [7, 7, 25, 25, 25, 28, 37, 37, 37, 60, 60, 78, 87, 87, 87, 99, 99, 104, 104, 110, 252, 276, 276, 282], "ζ = 1/2*": [7, 7, 23, 25, 25, 33, 43, 43, 54, 63, 63, 66, 87, 89, 89, 102, 102, 102, 104, 108, 253, 276, 276, 279], "ζ = 3/4*": [5, 5, 14, 27, 27, 33, 47, 47, 51, 65, 66, 66, 87, 87, 87, 103, 103, 104, 109, 110, 252, 276, 276, 277], "ζ = 1": [5, 5, 5, 28, 28, 28, 48, 48, 48, 68, 68, 68, 86, 86, 86, 104, 104, 104, 111, 111, 252, 276, 276, 276]}, "(ζ, ζ, 0)": {"ζ = 0": [0, 0, 0, 29, 29, 29, 31, 31, 31, 60, 60, 84, 86, 86, 86, 98, 98, 105, 105, 111, 252, 275, 275, 284], "ζ = 1/8*": [5, 11, 16, 26, 26, 28, 34, 35, 35, 59, 60, 83, 87, 87, 87, 97, 99, 104, 105, 111, 252, 275, 275, 283], "ζ = 1/4*": [10, 18, 22, 27, 27, 28, 38, 39, 43, 57, 61, 79, 87, 88, 88, 97, 100, 103, 106, 109, 252, 275, 276, 282], "ζ = 3/8*": [12, 19, 21, 27, 31, 33, 41, 41, 55, 56, 63, 74, 88, 88, 88, 98, 99, 103, 106, 107, 252, 274, 276, 280], "ζ = 1/2": [13, 19, 21, 26, 32, 36, 40, 42, 56, 60, 68, 68, 88, 88, 88, 98, 99, 103, 106, 107, 252, 274, 276, 280]}, "(ζ, ζ, ζ)": {"ζ = 0": [0, 0, 0, 29, 29, 29, 31, 31, 31, 60, 60, 84, 86, 86, 86, 98, 98, 105, 105, 111, 252, 275, 275, 284], "ζ = 1/4*": [17, 17, 26, 27, 28, 28, 41, 41, 47, 58, 58, 78, 88, 88, 88, 98, 98, 105, 105, 107, 252, 275, 275, 281], "ζ = 1/2*": [20, 20, 20, 37, 37, 37, 40, 40, 60, 60, 60, 71, 89, 89, 89, 98, 98, 104, 104, 104, 249, 277, 277, 277], "ζ = 3/4*": [10, 17, 17, 31, 31, 34, 45, 45, 52, 65, 65, 67, 88, 88, 88, 101, 101, 105, 107, 107, 252, 275, 278, 278], "ζ = 1": [5, 5, 5, 28, 28, 28, 48, 48, 48, 68, 68, 68, 86, 86, 86, 104, 104, 104, 111, 111, 252, 276, 276, 276]}}, "density_of_states": {"bin_width_cm-1": 20, "percent_of_modes": [9, 17, 14, 10, 18, 15, 0, 0, 0, 0, 0, 0, 4, 11, 1]}, "mean_frequency_cm-1": 97, "mean_frequency_by_element_cm-1": {"Tl": 39, "Ta": 153, "Se": 127}, "debye_temperature_of_the_mean_frequency_K": 186, "widest_gap_cm-1": 138, "branch_groups": [{"branches": 15, "range_cm-1": [0, 89], "kinetic_energy_percent": {"Tl": 59, "Se": 31}}, {"branches": 5, "range_cm-1": [97, 111], "kinetic_energy_percent": {"Se": 92}}, {"branches": 1, "range_cm-1": [249, 253], "kinetic_energy_percent": {"Se": 100}}, {"branches": 3, "range_cm-1": [274, 284], "kinetic_energy_percent": {"Se": 57, "Ta": 42}}], "zero_point_energy_meV_per_atom": 18.1, "vibrational_free_energy_meV_per_atom": {"50 K": 14, "100 K": 3, "200 K": -35, "298 K": -85, "600 K": -281, "1000 K": -600}, "vibrational_entropy_J_per_K_mol_atoms": {"50 K": 15.6, "100 K": 28.3, "200 K": 43.6, "298 K": 53.1, "600 K": 70.3, "1000 K": 83.0}, "isochoric_heat_capacity_J_per_K_mol_atoms": {"50 K": 15.6, "100 K": 20.5, "200 K": 23.4, "298 K": 24.2, "600 K": 24.8, "1000 K": 24.9}, "isochoric_specific_heat_at_298_K_J_per_g_K": 0.174, "mean_on_site_force_constant_N_per_m": {"Tl": 24, "Ta": 373, "Se": 105}, "rms_displacement_along_one_axis_at_298_K_Å": null, "rms_displacement_along_one_axis_at_0_K_Å": null}, "structure": {"cell": {"a": 7.873}, "sites": [["Tl", "6b", 0, 0.5, 0.5], ["Ta", "2a", 0, 0, 0], ["Se", "8c", 0.176, 0.176, 0.176]], "relaxed_in": "r²SCAN+rVV10", "starting_structure": "a calculated one from the Materials Project"}, "ground_state": {"method": "r²SCAN+rVV10", "program": "dft", "energy_above_hull_meV_per_atom": 0, "magnetic_order": "none"}, "notes_on_the_results": {"notes": ["The mode of 5 cm⁻¹ at H is within the calculation's noise of zero, and so might be imaginary.", "The zone's boundary is listed only where a wave doubles the cell. The softest mode there has 89% of its kinetic energy on Tl and 11% on Se. Tl moves furthest.", "A mode at Γ or on the zone's boundary is too soft, beside the calculation's noise, to be sure of its frequency or that it's real, so the displacements are unsettled and may be far off, and the sums at 50 to 200 K are less sure than the rest."]}, "run_times": {"this_property": ["r²SCAN+rVV10 single point (8 atoms, 128 k-points): 22 s on 4 vCPUs (AMD EPYC).", "r²SCAN+rVV10 single point, 14 runs: from 17 s (8 atoms, 128 k-points) to 38 s (16 atoms, 64 k-points) on 16 vCPUs, summing to 5.8 min.", "r²SCAN DFPT permittivity and Born charges with their ground state (8 atoms, 4×4×4 k-mesh, further k-points of its own for the field's response): 55 s on 4 vCPUs (AMD EPYC).", "phonopy, phonon spectrum and thermal properties from given force constants (8 atoms): 2 s on 4 vCPUs (Intel Xeon).", "phonopy, phonon density of states from given force constants (8 atoms): 2 s on 4 vCPUs (Intel Xeon).", "phonopy, phonon dispersion from given force constants (8 atoms): 2 s on 4 vCPUs (Intel Xeon).", "Together these used 98 vCPU-minutes."]}}